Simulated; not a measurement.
{"film": "amorphous In–Zn oxide (In:Zn = 1:5)", "defect": "an oxygen vacancy", "method": "Plane-wave PAW DFT in VASP 6.6.1, with the potentials In_d, Ga_d_GW, Zn, O and H, at 450 eV, in a periodic amorphous cell of about 72 metal atoms, made self-consistent at the one k-point (¼, ¼, ¼). Each run begins with a rough one in PBEsol, which in a charged cell gives a BRMIX warning, as it starts from neutral atoms. Every run is a single point at a structure that r²SCAN relaxed in our DFT code, in a cell that a learned potential had quenched. A defect's structure is a minimum from a search about one site. It needn't be the lowest there, nor its charge the stable one. The cell has one defect for about 100 O, and a uniform background cancels any charge. Its O are matched to the perfect film's by the least movement, which also names any vacant site, and a distance from the defect is from the nearest of that site and its H. r²SCAN and LAK are meta-GGAs, and HSE06 is a screened hybrid. A quadrupole coupling, as NMR sees it, is C_Q = eQV_zz/h, where V_zz is the largest principal value in size of the electric field gradient at the nucleus, with the atoms at rest and no spin. η is that tensor's asymmetry, from 0 to 1, and near 1 the sign of C_Q means little. Q is 2.85783 for ²H, −25.58 for ¹⁷O, 772 for ¹¹⁵In, 107 for ⁷¹Ga and 122 for ⁶⁷Zn, in mb (Pyykkö, Mol. Phys. 116, 1328, 2018), the last good to 8%. The cores are frozen, so their polarisation is left out. The atoms described are any H, any hydroxyl's O, the nearest metal to any H on metal and, where electrons are trapped, the nearby metal or pair of metals whose spheres gain most s electrons in r²SCAN. Beside an H, those must also match the metals that hold the electrons in our DFT code. If that leaves no O or no metal, the most changed one is added, which is that within 4 Å whose 1s level the defect moves most, up or down. In, Ga and Zn count as bonded to O within 2.65, 2.35 and 2.5 Å, and to H within 2.45, 2.2 and 2.25, and H to O within 1.3.", "film's_making": "The film is modelled by 6 cubic, periodic and stoichiometric cells of 150 atoms, with no surface and no hydrogen of their own. A learned potential cooled each from a melt, at 30 K/ps from 1,900 to 700 K, at no pressure. Most compositions were cooled more slowly, but those like this one then tend to crystallise. 2 more of this film's cells were dropped for beginning to crystallise. r²SCAN relaxed the cells to zero pressure, though a cube keeps a shear stress of about 1 GPa, and aged them: it put a vacancy (neutral, and +2) or a proton at each O, or a hydride beside each metal atom, relaxed, undid that and relaxed again, and kept any form that was over 0.04 eV lower with no O–O or metal–metal bond. A wider search can still find lower ones. A sputtered or ALD film isn't made so, and its structure may differ.", "known_errors": "Against PySCF's r²SCAN with all electrons in 11 small molecules, the gradients at In, Ga and Zn were on average 10 to 12% too small with the usual potentials, and 2 to 4% with semicore ones, which free the next s and p shells. With either they were about 4% too small at O, and 3% too large at H. In four cells of amorphous InGaZnO₄, semicore potentials raised In's by 10%, Ga's by 9% and Zn's by 4%. No value here is corrected for that. In five defects' cells with the usual potentials, a cutoff of 600 eV or four k-points moved an element's in r²SCAN by under 1% on average. No larger cell was tried, and no second code has repeated a film.", "lab_check": "Against seven measured couplings of Zn, Ga and O in crystalline oxides and hydroxides, r²SCAN's median miss was 20%, which misses our bar of 15%, LAK's 20% and HSE06's 18%. r²SCAN's were 20 to 26% too small at three Ga, 43% at the one Zn, and up to 17% too large at three O. With semicore potentials, which we tried afterwards, its median miss was 18%. We found none at In or H, or in a film.", "series": "Quadrupole couplings: oxygen vacancies in amorphous In–Zn oxide (In:Zn = 1:5)", "cell": {"name": "cell 2, site 79", "atoms_with_no_defect": "In12 Zn60 O78", "side_Å": 12.24, "film's_density_g/cm³": 5.92}, "charge": "0", "metals_about_the_vacant_site_in_the_perfect_film": "InZn4", "atoms_within_4_Å_of_the_defect_or_described_below,_by_their_numbers_in_this_cell,_xyz_in_Å": "the vacant site: 0.00 0.00 0.00; Zn 38: -1.17 0.68 -0.97; Zn 63: -0.69 -1.05 1.11; O 94: 0.58 0.21 -1.78; In 2: 0.70 1.11 1.87; Zn 59: 0.35 -1.78 -1.43; Zn 13: 2.03 0.89 -0.87; O 141: -0.58 -2.68 0.06; O 127: 1.70 2.37 0.36; O 109: 0.44 -0.83 2.79; O 84: -2.63 -0.62 -1.34; O 116: -2.38 -0.61 1.95; O 120: -1.10 2.57 -1.67; Zn 42: -2.65 1.29 1.50; O 102: 3.39 0.08 0.13; O 135: -1.05 2.19 2.44; O 125: 2.13 -2.47 -1.25; Zn 70: 0.49 3.41 -0.87; Zn 60: 3.17 -1.79 0.30; Zn 27: -2.56 -2.57 -0.50; O 80: -0.63 -1.83 -3.12; Zn 53: 0.31 -0.25 -3.66; Zn 55: 1.11 -3.71 0.74", "about_this_form": ["In r²SCAN this form's highest filled level lies over the conduction edge or within 0.3 eV of it, so in a larger cell the band may take its electrons."], "nuclei": [{"nucleus": "¹⁷O of atom 94", "is": "the most changed O within 4 Å", "neighbours_(and_how_many_O_each_metal_has)": "Zn at 1.84 Å (3 O), Zn at 1.96 Å (4 O), Zn at 1.99 Å (3 O), Zn at 2.03 Å (4 O)", "from_the_defect_Å": 1.88, "in_the_perfect_film": "Zn at 1.84 Å (4 O), Zn at 1.96 Å (4 O), Zn at 2.00 Å (5 O), In at 2.54 Å (5 O)", "moved_from_there_Å": 1.48, "in_the_perfect_film_in_r²SCAN": {"C_Q_MHz": -2.53, "η": 0.59}, "C_Q_MHz": {"r²SCAN": -2.71, "LAK": -2.71, "HSE06": -2.8}, "η": {"r²SCAN": 0.44, "LAK": 0.35, "HSE06": 0.36}}, {"nucleus": "¹¹⁵In of atom 2", "is": "a metal with a share of the trapped electrons", "neighbours": "O at 2.13, 2.14, 2.17 and 2.20 Å; nearest metal Zn at 2.68 Å", "from_the_defect_Å": 2.29, "in_the_perfect_film": "O at 2.11, 2.11, 2.12, 2.17 and 2.29 Å; nearest metal Zn at 2.87 Å", "moved_from_there_Å": 0.07, "s_electrons_gained_in_r²SCAN": 0.07, "in_the_perfect_film_in_r²SCAN": {"C_Q_MHz": 161, "η": 0.59}, "C_Q_MHz": {"r²SCAN": 133, "LAK": 128, "HSE06": 138}, "η": {"r²SCAN": 0.82, "LAK": 0.86, "HSE06": 0.82}}, {"nucleus": "⁶⁷Zn of atom 63", "is": "a metal with a share of the trapped electrons", "neighbours": "O at 1.94, 1.94 and 2.03 Å; nearest metal In at 2.68 Å", "from_the_defect_Å": 1.68, "in_the_perfect_film": "O at 1.91, 1.92, 1.99 and 2.12 Å; nearest metal Zn at 2.68 Å", "moved_from_there_Å": 0.47, "s_electrons_gained_in_r²SCAN": 0.05, "in_the_perfect_film_in_r²SCAN": {"C_Q_MHz": 26.1, "η": 0.78}, "C_Q_MHz": {"r²SCAN": 18.1, "LAK": 17.0, "HSE06": -17.1}, "η": {"r²SCAN": 0.92, "LAK": 0.97, "HSE06": 0.99}}], "other_atoms_within_4_Å": {"columns": "the atom (and its neighbours), its distance from the defect in Å, C_Q in MHz in the perfect film in r²SCAN, the same here in r²SCAN, LAK and HSE06, and η here in r²SCAN", "rows": ["Zn 38 (3 O) 1.66 44.6 18.6 17.7 -17.6 0.91", "Zn 59 (4 O) 2.31 -16.5 20.1 20.5 20.2 0.48", "Zn 13 (3 O, was 4 O) 2.38 -31.2 49.1 49.8 50.0 0.51", "O 141 (Zn4) 2.74 2.41 1.87 1.77 1.90 0.87", "O 127 (InZn3) 2.94 -1.14 1.40 1.33 1.40 0.43", "O 109 (InZn3) 2.94 -2.51 -2.86 -2.53 -2.74 0.43", "O 84 (Zn4) 3.02 2.86 3.17 2.97 3.25 0.46", "O 116 (Zn4) 3.14 2.98 -2.49 -2.33 2.47 0.96", "O 120 (InZn3) 3.26 2.15 2.23 2.08 2.28 0.49", "Zn 42 (4 O) 3.31 9.0 9.6 9.8 9.8 0.76", "O 102 (Zn4) 3.39 -2.71 -2.86 -2.76 -2.96 0.37", "O 135 (InZn3) 3.44 2.01 1.50 1.38 1.52 0.60", "O 125 (InZn2, was InZn3) 3.49 -3.21 3.77 3.53 3.97 0.93", "Zn 70 (4 O) 3.55 -8.2 -11.0 -11.2 -11.6 0.82", "Zn 60 (4 O) 3.65 -21.6 -19.8 -20.1 -20.9 0.55", "Zn 27 (4 O) 3.66 -18.8 -17.4 -17.7 -17.9 0.78", "O 80 (Zn4) 3.68 2.89 3.45 3.26 3.57 0.61", "Zn 53 (4 O) 3.68 26.0 -19.6 -19.8 -20.5 0.20", "Zn 55 (4 O, was 5 O) 3.94 -9.2 -12.3 -12.5 -12.6 0.85"]}, "run_times": ["r²SCAN ground state, with core levels and field gradients, in VASP, 2 runs (149 to 150 atoms): 310 to 463 s each on 16 vCPUs (AMD EPYC, Intel Xeon).", "LAK ground state, with core levels and field gradients, in VASP (149 atoms): 549 s on 16 vCPUs (AMD EPYC).", "HSE06 ground state, with core levels and field gradients, in VASP (149 atoms): 3,189 s on 16 vCPUs (AMD EPYC)."]}